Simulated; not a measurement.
{"formula": "DyPtSb", "space_group": "F-43m", "property": "point defect", "of": {"defect": "interstitial H"}, "method": {"name": "DD-RSH-CAM supercell at one k-point, with the atoms held where r²SCAN left them after a search in PBEsol, and corrected for its size", "program": "VASP 6.6.1, with our DFT code for the band gap and the permittivities, our DFT code for the step to the valence-band top, and pydefect 0.10.1 for the correction", "known_error": "Hydrogen's levels were 0.13 eV from measured ones on average in eight semiconductors. Any check of this hybrid's levels against measurement, here or in the notes, used r²SCAN's step from the supercell's highest filled level to the valence-band top. None was repeated with the hybrid's own step, which is used here. That step is calculated in our DFT code, and is taken to be the same in VASP."}, "notes": ["Charges from +1 to −1 were calculated, in a supercell of 48 atoms whose images lie 11.4 Å apart. There, at one mean-value k-point, away from Γ, VASP relaxed eleven defect structures with PBEsol, and then, with r²SCAN, the best at each charge that the defect held. A relaxation stops, often at its first step in the second functional, once it is predicted to gain under 4 meV more in the first or 8 meV in the second, and that gain is counted. One that runs out of steps may have up to 50 meV left. The size correction (after Kumagai and Oba) uses a static permittivity of 19.4. Across a direct gap of only 0.44 eV that permittivity may be too large, and so the correction too small.", "Only its likeliest places were calculated, so a lower one may have been missed. Only the nearest neighbours are listed, so longer bonds may be left out.", "The remaining notes are on the crystal's structure and ground state.", "Dy is calculated as trivalent, with its 4f electrons held in the core, so their moment and levels are left out. Its PAW file is pslibrary's, regenerated with an added f projector that was set by agreement with VASP.", "The ground state's band edges weren't searched for again with spin–orbit coupling, so its gap with that may be too wide. The ground state's two gaps alone don't show whether spin–orbit coupling has inverted the bands.", "With spin–orbit coupling a gap in r²SCAN is usually too narrow, unless the bands are inverted, so it needn't be nearer the real one than the gap without.", "The ground state's values with spin–orbit coupling are our DFT code's without it, plus the changes that VASP finds in r²SCAN, since our DFT code can't add it with our PAW files that hold 4f electrons in the core."], "caution": "Some of these results are doubtful; see the notes after them.", "values": {"host_band_gap_eV": 0.68, "stable_charges": [1, -1], "further_charges_may_be_stable": true, "transition_levels": [{"charges": "+1/-1", "above_valence_band_eV": 0.08, "below_conduction_band_eV": 0.6}]}, "structure": {"cell": {"a": 6.568}, "sites": [["Dy", "4a", 0, 0, 0], ["Pt", "4c", 0.25, 0.25, 0.25], ["Sb", "4b", 0.5, 0.5, 0.5]], "relaxed_in": "r²SCAN", "starting_structure": "a calculated one from the Materials Project"}, "ground_state": {"method": "r²SCAN", "program": "our DFT code", "energy_above_hull_meV_per_atom": 0, "magnetic_order_without_4f_moments": "none"}, "notes_on_the_results": {"notes": ["VASP then ran DD-RSH-CAM on two of the defect's structures and on the perfect cell, with the atoms held. Those are the states that were stable in r²SCAN or might become so, and the hybrid hasn't tested any other charge. The valence-band top is the perfect cell's highest level, moved by DD-RSH-CAM's own step from its k-point to the true top, and the gap of 0.7 eV is DD-RSH-CAM's by our DFT code. These values leave out spin–orbit coupling, which narrows the ground state's gap by 0.24 eV. The 4f electrons of Dy are held in the core, so any band edge, level or trapping that they would bring is left out. The step from the perfect cell's highest filled level to the valence-band top is 0.62 eV, by two DD-RSH-CAM runs in our DFT code on r²SCAN's structures: the perfect supercell at its one k-point, and the crystal's own cell on a k-mesh. Having only one k-point shifts that level, usually downwards through the exact exchange, and counting the step from it cancels that error. DD-RSH-CAM's share of exact exchange falls from 100% at short range to 6% at long range, which is the inverse of the crystal's electronic permittivity, and is half way between at 0.4 Å. Where a band edge is made of d levels whose shell isn't full, DD-RSH-CAM's gap can be far too wide: by 1 to 3 eV in the monoxides from MnO to NiO (Liu et al., 2020, J. Phys.: Condens. Matter 32, 015502). In our tests it is 0.7 eV too wide in TiO₂, whose shell is empty, and in LiCoO₂, whose cobalt has no moment, it is 6.5 eV where HSE06 gives 4.2.", "As the Fermi level rises through the gap, the defect's charge goes from +1 to −1. (+1/−1) lies 0.08 eV above the valence-band top and 0.60 eV below the conduction-band bottom. It takes more than one electron at once, but there the charge 0 lies 0.07 eV higher by a hydrogen-like estimate, so near that a negative U isn't shown.", "Counting from the valence-band top, the study from r²SCAN's energies, in HSE06's gap of 0.8 eV, has (+1/−1) at 0.22 eV. That puts (+1/−1) 0.55 eV below HSE06's conduction-band bottom.", "At a charge of +1, it has 1 Pt at 1.64 Å. At a charge of −1, it has 4 Dy at 2.64 to 2.70 Å and 4 Sb at 2.89 to 2.93 Å.", "The level (+1/−1) lies so near the valence-band top that the charge +1 may not be stable.", "The remaining notes are on the crystal's structure and ground state.", "Without spin–orbit coupling, a narrow gap in r²SCAN of a compound of Sb, Te, Hg or Tl can be too wide as well as too narrow."]}, "run_times": {"this_property": ["Our DFT code, r²SCAN DFPT permittivity and Born charges with their ground state (3 atoms, 8×8×8 k-mesh, 10×10×10 non-uniform k-mesh for the field's response in a reduced basis): 86 s on 4 vCPUs (AMD EPYC).", "Our DFT code, RPA@r²SCAN dielectric matrix at one q-point with its ground state (3 atoms, 2×2×2 k-mesh, 636 empty bands, 150 eV screening cutoff): 8 s on 4 vCPUs (Intel Xeon).", "Our DFT code, DD-RSH-CAM single point (3 atoms, 6×6×6 k-mesh): 9 s on 16 vCPUs (AMD EPYC).", "Our DFT code, r²SCAN single point (3 atoms, 5×5×5 k-mesh): 4 s on 4 vCPUs (AMD EPYC).", "Our DFT code, HSE06 single point (3 atoms, 6×6×6 k-mesh): 10 s on 16 vCPUs (AMD EPYC).", "Our DFT code, r²SCAN single point with band energies (3 atoms, 7×7×7 k-mesh, bands at 4 k-points): 5 s on 4 vCPUs (AMD EPYC).", "Our DFT code, r²SCAN DFPT Γ-point phonons, permittivity and Born charges with their ground state (3 atoms, 8×8×8 k-mesh, 10×10×10 non-uniform k-mesh for the field's response in a reduced basis): 2.3 min on 4 vCPUs (AMD EPYC).", "pydefect, finite-size charge corrections, 13 runs: 2 to 3 s each on 4 vCPUs (AMD EPYC), summing to 27 s.", "Our DFT code, DD-RSH-CAM single point of the perfect supercell for the step to the valence-band top (48 atoms, 1 k-point): 23 s on 16 vCPUs (Intel Xeon).", "Our DFT code, DD-RSH-CAM single point with band edges for the step to the valence-band top (3 atoms, 392 k-points): 15 s on 16 vCPUs (Intel Xeon).", "Its runs, timed or not, include those on the perfect crystal, and the semilocal search for the defect's structures."]}}